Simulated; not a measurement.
{"formula": "Li3Tl3PdO8", "space_group": "R-3m", "property": "spin–orbit splittings at the band edges", "method": {"name": "r²SCAN with spin–orbit coupling", "program": "dft", "known_error": "In our tests on 11 semiconductors with no atom heavier than tellurium, r²SCAN's split-off energies were typically 5% under the measured ones (in Carrier and Wei, arXiv:cond-mat/0403409), while its gaps are usually too narrow, and its spin splittings have had only one test against measurement (Sakano et al., arXiv:1205.3005)."}, "notes": ["The bands, and so the gap, were made self-consistent with spin–orbit coupling, with no atom moved.", "The crystal has an inversion, which with time reversal keeps every level twofold, so no band's spins are split.", "The remaining notes are on the crystal's structure and ground state.", "In our tests on compounds of Rh, Ir, Pd, Pt or Au with oxygen or a halogen, the gap in r²SCAN was typically 30 to 50% narrower than HSE06's, which may itself be too wide."], "values": {"r²SCAN_gap_without_the_coupling_eV": 1.4, "r²SCAN_gap_with_the_coupling_eV": 1.36, "valence_top_at": "Γ", "conduction_bottom_at": "Γ", "valence_split_off_energy_eV": 0.087, "valence_spin_splitting_meV": 0, "valence_spin_splitting_coefficient_α_eV_Å": 0, "conduction_spin_splitting_meV": 0, "conduction_spin_splitting_coefficient_α_eV_Å": 0}, "structure": {"cell": {"a": 6.542, "c": 14.771}, "sites": [["Li", "9d", 0.5, 0, 0.5], ["Tl", "9e", 0.5, 0, 0], ["Pd", "3a", 0, 0, 0], ["O", "6c", 0, 0, 0.2496], ["O", "18h", 0.1459, 0.8541, 0.0769]], "relaxed_in": "r²SCAN", "starting_structure": "a guess, made by putting other elements into a known structure and scaling its cell"}, "ground_state": {"method": "r²SCAN", "program": "dft", "energy_above_hull_meV_per_atom": 50, "magnetic_order": "none"}, "notes_on_the_results": {"notes": ["Without the coupling, the valence edge at Γ has three levels within 31 meV. With it, the second pair of levels there lies 85 meV lower than the first, and the third 98 meV lower. That fits one threefold level which the crystal field has split, with a split-off energy of 87 meV, though the levels' orbitals weren't examined. The coupling has the reverse of its sign in p orbitals, so papers often give this energy a minus sign.", "Without the coupling, the conduction edge isn't a threefold level that lies clear of the other bands, so it gets no split-off energy."]}, "run_times": {"this_property": ["r²SCAN+SOC single point with band energies (15 atoms, 4×4×4 k-mesh, with a search for the band edges over many further k-points): 8 s on 16 vCPUs (Intel Xeon)."]}}